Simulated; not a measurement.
{"title": "Cl₂ breaking its Cl–Cl bond, on bare C54-TiSi₂(001)", "sort": "an etchant's dissociation", "process": "chemical etching, by neutral molecules or atoms in a vacuum, with no ions, light or solvent", "equation": "the surface + Cl₂(g) → 2 Cl (each on 1 Ti)", "notation": "A star marks an atom that is bound to the rest of the solid, a dot a dangling bond, and (g) one molecule or atom in the gas.", "surface": "bare C54-TiSi₂(001).", "molecules": ["Cl₂, chlorine"], "series": [{"series": "A molecule breaks one of its bonds on a bare surface (the surface: bare C54-TiSi₂(001))", "what_changes": "the etchant", "here": "Cl₂"}, {"series": "A molecule breaks one of its bonds on a bare surface (the etchant: Cl₂)", "what_changes": "the surface and its site", "here": "bare C54-TiSi₂(001)"}], "method": {"slab": "The slab was cut from the bulk crystal, with 4 atomic layers. The lowest 2 are held at the bulk's places. For this record DFT relaxed all but the 48 held atoms of the slab's 96 (Ti₃₂Si₆₄), in a periodic cell of 12.55 by 12.62 Å at 98° (1.57 nm²) that is 22.5 Å high.", "dft": "Plane-wave PAW DFT, with a cutoff of 510 eV (around which the plane waves fade out), a 3×3 mesh of k-points centred on Γ, Gaussian smearing of 0.2 eV and a dipole correction. Each gas is one molecule in a box, at the same cutoff. Structures were converged on r²SCAN+rVV10's own forces, to 0.03 eV/Å unless a doubt says otherwise, by our optimiser, in which a learned potential only chooses the next point. Each energy is then a single point with a search for lower electronic states, magnetic ones included. The values in rev-vdW-DF2 and RPBE are such single points on r²SCAN+rVV10's structures, and not those methods' own minima or saddles. RPBE has no dispersion term, so can put a state that dispersion binds, as it does a large adsorbed molecule, far too high.", "search": "Paths were searched with the potential PET-MAD (PET-MAD-S 1.6, learned from r²SCAN without spin), with D3(BJ) added. From 16 choices of reacting atoms it relaxed 80 poses with the bonds half made, tried to climb from 16 of them to saddles, and drove the bonds from 10 other starts, and found 10 paths, repeats included. The choices were of these sorts: with only Cl drawn to Si; with only Cl drawn to Ti; with Cl drawn to Si and Cl to Si; with Cl drawn to Ti and Cl to Si; with Cl drawn to Si and Cl to Ti. One of the lowest paths was then tried in DFT. A lower path, or another reaction altogether, may exist. Any barrier between the gas and the path's start wasn't searched for in DFT. Beside those counts, a second search from 40 new starts, with another learned potential, offered DFT no further path. The lowest product was sought from poses of the whole gas, and then by 365 relaxations in another learned potential, with the fragments set down at random sites or as in like cases' products. DFT relaxed 3 of the forms that those searches gave. The times that are listed leave out those searches' runs on the potentials.", "zero_point_terms": "They are harmonic, from the vibrations of 6 atoms at and around the reacting bonds, with all the others held."}, "known_errors": ["This sort of step hasn't been checked against measurements. Where 17 saddles from the same search were set against experiments, mostly for small molecules on silicon and metals, r²SCAN+rVV10's energy from the gas was off by 0.38 eV on average (70% of their mean size), and too low in 16. In a related check of 14 measured bonds of H, O, Cl and I atoms to metals, r²SCAN+rVV10 overbound by a mean 12% (28% in the four with a halogen), where RPBE erred by 5%.", "In a random 44 steps with a whole barrier, a harder search from another seed moved that by a mean 0.04 eV (3%), and lowered no highest saddle by over 0.05 eV, but in two it found only a barrier 0.3 or 0.5 eV (5 or 48%) higher. Of eight with a partial or stray path, it lowered one by 1.05 eV (75% of those barriers' mean). Of 11 with no barrier, it gave a saddle in one. ", "Energies are electronic ones, extrapolated to no smearing, with no zero-point, thermal or entropy terms and no spin–orbit coupling. They hold for this slab and coverage, and the slab's size wasn't varied for this case."], "doubts": ["Some of these results are doubtful; see the notes after them."], "reacting_bonds": {"mechanism_searched": "One Cl–Cl bond parts. The halves were drawn towards open atoms of the surface, but are free to end anywhere, or to part further.", "site_and_mechanism": "with Cl drawn to Si and Cl to Ti", "bonds_to_break": ["Cl97–Cl98"], "pairs_that_the_search_drew_together": ["Si85–Cl97", "Ti77–Cl98"]}, "outcome": "No barrier was found along this path. DFT followed it downhill to the reacted state. It starts 1.16 eV below the reactants apart, with the gas's nearest atom 2.6 Å from one of the surface's. The lowest product found is another form of 2 Cl (each on 1 Ti).", "values": [{"quantity": "barrier from the path's start to its end", "definition": "No saddle was found, in r²SCAN+rVV10. The other methods didn't test that.", "eV": {"r²SCAN+rVV10": 0.0}}, {"quantity": "reaction energy", "definition": "The energy of the path's end less that of the reactants apart. It's negative where the step releases energy. The product is the minimum in which this path ends, and may not be the lowest.", "eV": {"r²SCAN+rVV10": -5.99, "rev-vdW-DF2": -5.64, "RPBE": -4.98}, "agreement": "The slab's 2 methods with dispersion agree on the sign, and span 0.35 eV, or 6% of r²SCAN+rVV10's value. RPBE, without dispersion, has the same sign as r²SCAN+rVV10.", "zero_point_term_to_add_eV": {"r²SCAN+rVV10": 0.04}}, {"quantity": "reaction energy to the lowest product found", "definition": "The energy of the same bond's splitting, to the lowest product of a separate search over sites and conformers, which a learned potential proposed and DFT relaxed. No path to that product was calculated. This case's series take this value. In it Cl97 is bonded to Ti73; Cl98 is bonded to Ti77.", "eV": {"r²SCAN+rVV10": -6.08, "rev-vdW-DF2": -5.72, "RPBE": -5.07}, "agreement": "The slab's 2 methods with dispersion agree on the sign, and span 0.36 eV, or 6% of r²SCAN+rVV10's value. RPBE, without dispersion, has the same sign as r²SCAN+rVV10."}], "states": {"about": "All of these are r²SCAN+rVV10's, unless a key names another method. An atom's number is its place in the cell, and a bonded neighbour is any atom within about 1.3 times the sum of the covalent radii, which at a saddle can be a mere contact. Energies count from the surface before the step, with any arriving gas far away. Bader's charges are left out where their basins were doubtful, and on a slab with covalent bonds between like atoms, where their signs can mislead. Löwdin's are on another scale, and are too positive by the electrons that their orbitals miss, as their mean shows. Where a molecule has no bound empty level, its LUMO is a state of its box. A d band's centre is taken from 10 eV below the Fermi level to 5 eV above. The dipole is the whole cell's, and is positive where its positive end is on top.", "in_order": [{"state": "the surface before the step", "is": "a minimum", "bonded_neighbours_Å": {"Ti77": "8 Si at 2.51 to 2.86", "Si85": "Si62 2.43, Si89 2.51, Si94 2.72, Ti78 2.58, Ti53 2.61, Ti77 2.77, Ti75 2.86"}, "loewdin_charges_e": {"Ti77": 0.61, "Si85": -0.21, "mean of all atoms": 0.08}, "work_function_eV": 3.84, "d_band_centres_from_the_fermi_level_eV": {"Ti77": 0.67}, "dipole_e_Å": 0.05}, {"state": "the arriving gas", "is": "a molecule of Cl₂", "lengths_Å": {"Cl97–Cl98": 1.99}, "bonded_neighbours_Å": {"Cl97": "Cl98 1.99", "Cl98": "Cl97 1.99"}, "loewdin_charges_e": {"Cl97": 0.05, "Cl98": 0.05, "mean of all atoms": 0.05}, "homo_lumo_gap_eV": {"r²SCAN+rVV10": 3.47}}, {"state": "the path's start", "is": "no minimum, but the point from which DFT's free relaxation began, as the potential's search placed it", "energy_eV": -1.16, "lengths_Å": {"Cl97–Cl98": 4.65, "Si85–Cl97": 4.31, "Ti77–Cl98": 2.65}, "other_bonds_since_the_reactants": "Si61–Ti77 and Si70–Ti77 parted"}, {"state": "the path's end", "is": "a minimum", "energy_eV": -5.99, "lengths_Å": {"Cl97–Cl98": 4.93, "Si85–Cl97": 3.64, "Ti77–Cl98": 2.26}, "bonded_neighbours_Å": {"Ti77": "Cl98 2.26, 8 Si at 2.65 to 2.95", "Si85": "Si62 2.42, Si89 2.57, Si94 2.69, Ti53 2.57, Ti78 2.62, Ti75 2.79, Ti77 2.86", "Cl97": "Ti78 2.26", "Cl98": "Ti77 2.26"}, "loewdin_charges_e": {"Ti77": 0.68, "Si85": -0.12, "Cl97": -0.36, "Cl98": -0.36, "mean of all atoms": 0.07}, "work_function_eV": 4.48, "dipole_e_Å": -0.53, "other_bonds_since_the_reactants": "Ti78–Cl97 formed, and Si81–Si93 parted"}]}, "structures": {"about": "Positions in Å of the reacting groups and the atoms that hold them, with the vacuum along +z. The minima and saddles are r²SCAN+rVV10's. The slab is periodic in its plane, so two bonded atoms may be printed a cell apart.", "the path's start": "Ti53 7.21 4.69 10.32; Si62 8.00 2.10 10.30; Ti75 9.39 5.47 12.44; Ti77 4.86 3.88 13.31; Ti78 8.52 0.79 12.48; Si85 7.63 3.26 12.46; Si89 10.19 3.02 12.43; Si94 5.78 1.33 12.53; Cl97 9.13 2.68 16.46; Cl98 4.73 4.10 15.95", "the path's end": "Ti53 7.18 4.68 10.32; Si62 8.07 2.05 10.28; Ti75 9.36 5.50 12.40; Ti77 4.95 3.89 12.57; Ti78 8.54 0.74 12.58; Si85 7.73 3.23 12.36; Si89 10.29 3.11 12.36; Si94 5.78 1.38 12.36; Cl97 8.71 0.75 14.84; Cl98 4.91 3.90 14.83"}, "notes_on_the_results": {"doubts": ["This four-layer slab takes a slight (2×1) distortion, which is calculated and not a measured one. This clean face is metastable. ", "By the path's end, Si81–Si93 parted too. The search didn't ask for that, and the energies include it."]}, "run_times": ["search for the step's paths with the learned potential PET-MAD and D3(BJ) (98 atoms): 1,591 s on 16 vCPUs (AMD EPYC).", "starts for a second search with the learned potential PET-MAD and D3(BJ) (98 atoms): 233 s on 8 vCPUs (Intel Xeon).", "searches for saddles and their ends with a learned potential, and not DFT (98 atoms): 34 s on one shared H100.", "r²SCAN+rVV10 relaxation, with the learned potential PET-MAD choosing the steps, 4 runs (96 to 98 atoms): 201 to 422 s each on 16 vCPUs (AMD EPYC 9755, Intel Xeon, Intel Xeon 6975P-C).", "r²SCAN+rVV10 single point, with a search for lower electronic states, 6 runs (96 to 98 atoms): 979 to 1,790 s each on 16 vCPUs (AMD EPYC, AMD EPYC 9755, Intel Xeon, Intel Xeon 6975P-C).", "r²SCAN+rVV10 relaxation of a molecule in the DFT code, with the learned potential PET-MAD choosing the steps (2 atoms): 10 s on 8 vCPUs (AMD EPYC).", "r²SCAN+rVV10 single point of a molecule in the DFT code, with a search for lower electronic states (2 atoms): 13 s on 8 vCPUs (AMD EPYC).", "r²SCAN+rVV10 search for saddles and their ends in the DFT code, with the learned potential PET-MAD choosing the steps (98 atoms): 1,120 s on 16 vCPUs (AMD EPYC).", "rev-vdW-DF2 single point, with a search for lower electronic states, 3 runs (96 to 98 atoms): 371 to 493 s each on 16 vCPUs (AMD EPYC, AMD EPYC 9755, Intel Xeon).", "RPBE single point, with a search for lower electronic states, 3 runs (96 to 98 atoms): 248 to 511 s each on 16 vCPUs (AMD EPYC, AMD EPYC 9755).", "rev-vdW-DF2 single point of a molecule in the DFT code, with a search for lower electronic states (2 atoms): 9 s on 8 vCPUs (AMD EPYC).", "RPBE single point of a molecule in the DFT code, with a search for lower electronic states (2 atoms): 5 s on 8 vCPUs (AMD EPYC).", "r²SCAN+rVV10 force constants by finite differences in the DFT code, 2 runs (96 to 98 atoms): 1,243 to 1,545 s each on 16 vCPUs (Intel Xeon 6975P-C).", "r²SCAN+rVV10 force constants by finite differences in the DFT code (2 atoms): 23 s on 8 vCPUs (AMD EPYC)."]}